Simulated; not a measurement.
{"formula": "Mg5Pt4Ag", "space_group": "P4/mmm", "property": "Bader charges", "method": {"name": "r²SCAN, with Bader's analysis of the density", "program": "our DFT code", "known_error": "In our tests on over 100 crystals, our DFT code's and VASP's mean charges of an element differed by 0.01 e in the median, and by about 0.3 e at most, in perchlorates, where our DFT code's match a calculation with all the electrons."}, "notes": ["Sites are numbered by element in the order of the structure's list, and are given only where an element's atoms differ by 0.05 e or more.", "A Bader charge is not an oxidation state: in a salt it's usually smaller, and in an alloy it also counts how the atoms share the space.", "Our own script averages the atoms' charges, and gives any maximum of the density on a bond between two like atoms of a non-metal or metalloid to those atoms.", "Electrons between the atoms, as in an electride, count as an atom's unless the density has a maximum there.", "The values leave out spin–orbit coupling."], "structure": {"cell": {"a": 3.012, "c": 17.597}, "sites": [["Mg", "1a", 0, 0, 0], ["Mg", "2g", 0, 0, 0.194], ["Mg", "2g", 0, 0, 0.3866], ["Pt", "2h", 0.5, 0.5, 0.0973], ["Pt", "2h", 0.5, 0.5, 0.2926], ["Ag", "1d", 0.5, 0.5, 0.5]], "relaxed_in": "r²SCAN", "starting_structure": "a calculated one from the Alexandria database"}, "values": {"mean_charges_e": {"Mg": 1.61, "Pt": -1.73, "Ag": -1.15}, "charges_of_unlike_sites_e": {"Pt1": -1.65, "Pt2": -1.81}, "mean_basin_volumes_Å3": {"Mg": 5.3, "Pt": 26.6, "Ag": 26.8}}, "ground_state": {"method": "r²SCAN", "program": "our DFT code", "energy_above_hull_meV_per_atom": 11, "magnetic_order": "none"}, "run_times": {"this_property": ["Our DFT code, r²SCAN single point with Bader charges (10 atoms, 512 k-points): 24 s on 4 vCPUs (AMD EPYC)."]}}